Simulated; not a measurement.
{"formula": "Ba2HfSe3S", "space_group": "Immm", "property": "effective masses", "method": {"name": "r²SCAN+rVV10 without spin–orbit coupling or phonons, as the bare bands' conductivity masses, averaged over each edge's carriers at 300 K", "program": "The DFT code and BoltzTraP2 26.3.1", "known_error": "In our tests against HSE06 with spin–orbit coupling, r²SCAN's mean masses were 8% off for the electrons of 12 semiconductors and 13% off for the holes of nine, which were mostly too light."}, "notes": ["A carrier's mass is the harmonic mean over directions.", "The distance to the next band is the least at one k-point, among the states within 0.1 eV of the edge.", "Values are capped at 50 mₑ. A heavier mass is only rough, and the interpolation's noise can make it far too light.", "Coordinates of k are in the reciprocal axes of the conventional cell."], "caution": "Some of these results are doubtful; see the notes after them.", "values": {"electron_mass_mₑ": 0.27, "electron_masses_by_direction_mₑ": {"along a": 0.17, "along b": 0.19, "along c": "over 50"}, "electron_density_of_states_mass_mₑ": 0.87, "effective_density_of_conduction_states_at_300_K_per_cm3": 2e+19, "conduction_bottom_at": "Γ", "distance_to_the_next_conduction_band_eV": 0.77, "hole_mass_mₑ": 0.87, "hole_masses_by_direction_mₑ": {"along c": 0.49, "along b": 1.2, "along a": 1.7}, "hole_density_of_states_mass_mₑ": 2.3, "effective_density_of_valence_states_at_300_K_per_cm3": 8.5e+19, "valence_top_at": "zone-boundary point k = (0.5, 0.5, 0)", "distance_to_the_next_valence_band_eV": 0.01}, "structure": {"cell": {"a": 4.93, "b": 5.135, "c": 16.386}, "sites": [["Ba", "4i", 0, 0, 0.3592], ["Hf", "2a", 0, 0, 0], ["Se", "2d", 0.5, 0, 0.5], ["Se", "4i", 0, 0, 0.1641], ["S", "2b", 0, 0.5, 0.5]], "relaxed_in": "r²SCAN+rVV10", "starting_structure": "a calculated one from the Alexandria database"}, "ground_state": {"method": "r²SCAN+rVV10", "program": "dft", "energy_above_hull_meV_per_atom": 24, "magnetic_order": "none"}, "notes_on_the_results": {"notes": ["Electrons, whose edge lies at Γ: 0.17 mₑ along a, 0.19 along b and 680 along c, with a harmonic mean of 0.27. Their density-of-states mass, with all bands and valleys, is 0.87 mₑ. At the edge's own wavevector, the next band lies 0.86 eV higher. Among the states within 0.1 eV of the edge, that vertical distance falls to about 0.77 eV.", "With spin–orbit coupling the valence top is at Γ, so the holes' masses may differ from these.", "The remaining notes are on the crystal's structure and ground state.", "At its size, the gap in r²SCAN+rVV10 is typically 20 to 40% too narrow, by our tests, and can be under half the real one."]}, "run_times": {"this_property": ["r²SCAN+rVV10 single point with band energies, 2 runs (7 atoms, 144 k-points): 10 s (bands at 1 k-point) and 17 s (bands at 50 k-points) on 4 vCPUs (AMD EPYC).", "r²SCAN+rVV10 single point with band energies, 5 runs (7 atoms, 144 k-points): from 9 s (bands at 249 k-points) to 23 s (bands at 278 k-points) on 16 vCPUs (AMD EPYC), summing to 72 s.", "BoltzTraP2, band interpolation and Boltzmann transport (7 atoms, 4 bands, 795 irreducible k-points): 22 s on 4 vCPUs (Intel Xeon).", "Together these used 22 vCPU-minutes."]}}